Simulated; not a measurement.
{"formula": "Co2GaGe2", "space_group": "C2/c", "property": "relaxed structure and formation energy", "method": {"name": "r²SCAN", "program": "dft", "known_error": "On magnetic metals in our tests, it missed measured formation enthalpies by 0.08 eV per atom and volumes by 2% on average. Its competing phases and elements may have used any of our builds. Put on one zero, their energies agreed within 0.13 meV per atom in nine of ten, but about one magnetic run in fifty ended in another state."}, "notes": ["A learned potential took the relaxation's first steps, and DFT finished it. No distortion of lower symmetry was looked for, except any that an order of spins or orbitals brings, so the crystal may be unstable against one.", "The hull is built from a list of measured and predicted phases of these elements, in the same method. Most of those were relaxed by a learned potential and then loosely by DFT, which in a few left the potential's cell as it was.", "In our tests the cohesive energies of 22 transition metals missed by 0.4 eV per atom on average, and a compound carries its elements' errors in proportion.", "The states at the Fermi level are averaged over about 0.1 eV.", "A label such as Co1 counts that element's sites, in the structure's order.", "The formation energy is relative to ferromagnetic fcc Co (lower in r²SCAN than its usual form), α-Ga and diamond Ge.", "r²SCAN puts the magnetic metals Cr, Fe and Co too low in energy beside many of their compounds, so one that has been made can seem unstable, most of all where that element is among its competing phases. In our tests, the formation energies of CoSb, Co₂P, Zr₂Co, HfCo₂, FeGe, FeSi and Cr₃Si lay about 0.1 to 0.2 eV per atom above measured ones, but those of Pt's alloys with Cr or Fe (CrPt₃, FePt, FePt₃ and Fe₃Pt) lay about as far below.", "r²SCAN can give a metal moments that are too large, or that the real one lacks, and can choose the wrong order."], "caution": "Some of these results are doubtful; see the notes after them.", "values": {"formation_energy_eV_per_atom": 0.006, "energy_above_hull_meV_per_atom": 130, "cohesive_energy_eV_per_atom": 4.0, "band_gap_eV": 0.0, "states_at_fermi_level_per_eV_per_atom": 0.28, "unenhanced_sommerfeld_coefficient_mJ_per_K2_per_mol_of_atoms": 0.67, "density_g_per_cm3": 7.76, "volume_Å3_per_atom": 14.24, "magnetic_order": "antiferromagnetic", "kind_of_order_is_decided_in_this_method": true, "net_moment_μB_per_formula_unit": 0.0, "dimensions_of_bonding": 3, "is_polar": false, "nearest_neighbours_Å": {"Co–Ge": 2.31, "Co–Ga": 2.4}, "neighbours": {"Co1": "4 Ge (2 at 2.31 and 2 at 2.36 Å), 1 Ga at 2.40 Å and 5 Co (2 at 2.58, 1 at 2.73 and 2 at 2.90 Å)", "Co2": "4 Ge at 2.40 Å, 3 Ga (1 at 2.42 and 2 at 2.46 Å) and 3 Co (1 at 2.73 and 2 at 2.90 Å)", "Ga": "4 Co (1 at 2.40, 1 at 2.42 and 2 at 2.46 Å), 4 Ge (2 at 2.83 and 2 at 2.99 Å) and 2 Ga at 2.91 Å", "Ge": "4 Co (1 at 2.31, 1 at 2.36 and 2 at 2.40 Å), 1 Ge at 2.54 Å and 2 Ga at 2.83 and 2.99 Å [2 more Ge at 2.86 Å]"}, "lowest_mixture_of_other_formulas": [{"formula": "CoGe", "space_group": "Pnma", "share_of_atoms": 0.6, "formation_energy_eV_per_atom": -0.104, "structure_is_by_analogy": true}, {"formula": "CoGa2", "space_group": "P4/mmm", "share_of_atoms": 0.3, "formation_energy_eV_per_atom": -0.204, "structure_is_by_analogy": true}, {"formula": "Ge", "share_of_atoms": 0.1}], "energy_above_that_mixture_meV_per_atom": 130}, "structure": {"cell": {"a": 8.827, "b": 7.56, "c": 4.712, "beta": 115.04}, "sites": [["Co", "4e", 0, 0.0688, 0.25], ["Co", "4e", 0, 0.7071, 0.25], ["Ga", "4e", 0, 0.3867, 0.25], ["Ge", "8f", 0.2186, 0.1074, 0.1083]], "relaxed_in": "r²SCAN", "before_relaxation": {"source": "a calculated one from the Alexandria database", "space_group": "C2/c", "cell": {"a": 8.902, "b": 7.678, "c": 4.751, "beta": 115.47}, "sites": [["Co", "4e", 0, 0.0719, 0.25], ["Co", "4e", 0, 0.7057, 0.25], ["Ga", "4e", 0, 0.3853, 0.25], ["Ge", "8f", 0.2175, 0.1063, 0.106]]}}, "notes_on_the_results": {"notes": ["Another structure of this formula, one from Alexandria in space group P-3m1, lies 80 meV per atom below the crystal. That structure has a formation energy of −0.074 eV per atom and 13.4 Å³ per atom, and is listed with 5 atoms in its primitive cell. On its own mesh of k-points, that structure's gap is zero in r²SCAN.", "It has no gap, as the valence and conduction bands overlap, by at least 0.29 eV."]}, "run_times": {"relaxation_and_ground_state": ["The learned potential PET-OMat, first guess at the structure, which DFT may not use (10 atoms): 8 s on 4 vCPUs (AMD EPYC).", "r²SCAN single point, 2 runs (10 atoms): 18 s (75 k-points, spin-polarised) and 18 s (320 k-points, light settings) on 4 vCPUs (AMD EPYC).", "r²SCAN single point, 16 runs (spin-polarised): from 11 s (10 atoms, 320 k-points, light settings) to 92 s (40 atoms, 96 k-points, light settings) on 16 vCPUs (AMD EPYC), summing to 11 min.", "r²SCAN relaxation (10 atoms, 288 k-points, spin-polarised, 6 steps): 26 s on 16 vCPUs (AMD EPYC).", "r²SCAN single point with band energies, 3 runs (20 atoms, 350 k-points, spin-polarised): from 42 s (bands at 30 k-points) to 78 s (bands at 264 k-points) on 16 vCPUs (AMD EPYC), summing to 2.7 min.", "Together these used 3.7 vCPU-hours."]}}